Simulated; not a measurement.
{"formula": "Y3Au2Zn2Si4", "space_group": "Immm", "property": "optical response and colour of a metal", "method": {"name": "r²SCAN", "program": "dft", "known_error": "In our tests on 21 metals, its reflectance near 633 nm missed the measured one by 4 percentage points in the median, but by 19 to 28 in copper, TiN and AuAl₂, and in an earlier test by 38 in VN."}, "notes": ["The spectrum is that of independent particles, without local fields or spin–orbit coupling. The free electrons' damping isn't calculated, but taken as 0.1 eV. The transitions between bands are smeared by 0.1 eV, and their lifetimes, which would smooth peaks and dips, are left out.", "A reflectance is a flat surface's at normal incidence, and the colour is that of its mirror reflection in daylight. They and ε are means over polarisations. The film is free-standing and has that mean ε, and the sunlight is AM1.5G. The sphere is far smaller than the wavelength, and a value for a range is a mean over photon energy.", "The lowest plasmon is taken as the first energy at which ε₁ rises through zero with an ε₂ under 2, or under 5 if that zero is sharp. The strongest peak of energy loss can lie far higher. Over 8 eV ε₁ often grazes zero, so the plasmon can be many eV wide, and another zero could have counted. Its energy hasn't been tested against measurement."], "structure": {"cell": {"a": 4.046, "b": 4.178, "c": 24.838}, "sites": [["Y", "2a", 0, 0, 0], ["Y", "4j", 0.5, 0, 0.3539], ["Au", "4j", 0.5, 0, 0.0951], ["Zn", "4i", 0, 0, 0.2509], ["Si", "4i", 0, 0, 0.4531], ["Si", "4j", 0.5, 0, 0.1918]], "relaxed_in": "r²SCAN", "starting_structure": "a calculated one from the Open Quantum Materials Database"}, "values": {"unscreened_plasma_energy_of_free_electrons_eV": 3.56, "least_unscreened_plasma_energy_over_polarisations_eV": 2.5, "polarisation_of_plasmon_and_onset": "along b", "lowest_plasmon_eV": 15.0, "interband_onset_eV": null, "reflectance_percent": {"450 nm": 47, "550 nm": 48, "633 nm": 50, "650 nm": 50}, "permittivity_at_633_nm": {"ε1": 4.3, "ε2": 19}, "interband_ε2": {"0.5 eV": 34, "0.75 eV": 22, "1 eV": 19, "1.25 eV": 20, "1.5 eV": 20, "2 eV": 18, "3 eV": 15, "5 eV": 9.1}, "colour_CIELAB": {"L*": 75, "a*": 0, "b*": 1, "C*": 1}, "sunlight_absorbed_by_an_opaque_piece_percent": 49, "daylight_through_a_10_nm_film_percent": 25, "width_of_hyperbolic_range_eV": 0.0, "absorption_of_a_small_sphere_in_water_um2_per_um3": {"400 to 700 nm": 13, "700 to 1350 nm": 5.8}, "mean_interband_ε2_from_800_to_2500_nm": 22}, "ground_state": {"method": "r²SCAN", "program": "dft", "energy_above_hull_meV_per_atom": 7, "magnetic_order": "none"}, "notes_on_the_results": {"notes": ["The free electrons' plasma energy is 3.56 eV (3.8 along a, 4.2 along b and 2.5 along c). The plasmon is given for light polarised along b, where the crystal conducts best. That polarisation's ε₁ first rises through zero at 1.03 eV, but with an ε₂ of 16 that is too damped to count as a plasmon. The lowest zero that is sharp, or has little loss, is the plasmon at 15.00 eV.", "For light polarised along b, the ε₂ of the transitions between bands is already over 1 at 0.3 eV, the lowest energy that is looked at, so no onset is given. A clear window, in which it stays under 1 just above the plasmon, is looked for only where the plasmon lies under 5 eV.", "At 633 nm, depending on the polarisation, it reflects 47% along a, 49% along b and 52% along c, a contrast of 5 points.", "The absorption of a small sphere of it in water has no strong, clear peak between 0.5 and 5 eV, but rises to 57 μm² per μm³ by 5 eV. The sphere's plasmon needs ε₁ near −3.5 and a small ε₂.", "From 0.46 eV to 1.02 eV, ε₁ is negative for one polarisation and positive for another, and that is the widest of several such stretches. But to count as hyperbolic it has to be larger in size than ε₂ in both, and no such range is 0.05 eV wide. Within that stretch it comes nearest at 0.72 eV, where ε is −17 + 19i along a, −26 + 25i along b and 17 + 36i along c."]}, "run_times": {"this_property": ["r²SCAN single point with independent-particle optics (11 atoms, 288 k-points, 133 bands, k·p interpolation between the k-points): 93 s on 4 vCPUs (AMD EPYC)."]}}